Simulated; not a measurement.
{"formula": "Mg5ZnCl12", "space_group": "C2/m", "property": "Bader charges", "method": {"name": "r²SCAN+rVV10, with Bader's analysis of the density", "program": "our DFT code", "known_error": "In our tests on over 100 crystals, our DFT code's and VASP's mean charges of an element differed by 0.01 e in the median, and by about 0.3 e at most, in perchlorates, where our DFT code's match a calculation with all the electrons."}, "notes": ["Sites are numbered by element in the order of the structure's list, and are given only where an element's atoms differ by 0.05 e or more.", "A Bader charge is not an oxidation state: in a salt it's usually smaller, and in an alloy it also counts how the atoms share the space.", "Our own script averages the atoms' charges, and gives any maximum of the density on a bond between two like atoms of a non-metal or metalloid to those atoms.", "The remaining notes are on the crystal's structure and ground state.", "The gap of a halide in r²SCAN+rVV10 is typically 25 to 35% too narrow, by our tests."], "structure": {"cell": {"a": 6.248, "b": 10.822, "c": 11.846, "beta": 100.13}, "sites": [["Mg", "2a", 0, 0, 0], ["Mg", "4g", 0, 0.3334, 0], ["Mg", "4h", 0, 0.1667, 0.5], ["Zn", "2d", 0, 0.5, 0.5], ["Cl", "4i", 0.2099, 0, 0.6169], ["Cl", "4i", 0.3725, 0, 0.1177], ["Cl", "8j", 0.2035, 0.3355, 0.6169], ["Cl", "8j", 0.1273, 0.1667, 0.8821]], "relaxed_in": "r²SCAN+rVV10", "starting_structure": "a calculated one from the Alexandria database"}, "values": {"mean_charges_e": {"Mg": 1.74, "Zn": 1.23, "Cl": -0.83}, "charges_of_unlike_sites_e": {"Cl1": -0.78, "Cl2": -0.87, "Cl3": -0.78, "Cl4": -0.87}, "mean_basin_volumes_Å3": {"Mg": 5.4, "Zn": 10.3, "Cl": 29.7}}, "ground_state": {"method": "r²SCAN+rVV10", "program": "our DFT code", "energy_above_hull_meV_per_atom": 4, "magnetic_order": "none"}, "run_times": {"this_property": ["Our DFT code, r²SCAN+rVV10 single point with Bader charges (18 atoms, 108 k-points): 21 s on 16 vCPUs (Intel Xeon)."]}}